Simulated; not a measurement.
{"formula": "SrYAgSn", "space_group": "F-43m", "property": "plasma frequency and Fermi velocity", "method": {"name": "r²SCAN", "program": "The DFT code and BoltzTraP2 26.3.1", "known_error": "In our tests on 28 metals, its plasma frequencies missed the measured ones by 13% in the median and were mostly too high, most of all in the magnets Fe and FeSn, at 1.7 and 2.6 times the measured."}, "notes": ["BoltzTraP2 interpolated the bands from 413 irreducible k-points. The sums over the Fermi surface are at 300 K, without spin–orbit coupling. The plasma frequency is Drude's, unscreened. All electrons are taken to have one mean free path λ, which isn't calculated. Correlations that make electrons heavier are left out."], "values": {"plasma_frequency_eV": 2.9, "rms_fermi_velocity_1e5_m_per_s": 4.52, "resistivity_times_mean_free_path_1e-16_ohm_m2": 30.4}, "structure": {"cell": {"a": 7.639}, "sites": [["Sr", "4a", 0, 0, 0], ["Y", "4b", 0.5, 0.5, 0.5], ["Ag", "4c", 0.25, 0.25, 0.25], ["Sn", "4d", 0.75, 0.75, 0.75]], "relaxed_in": "r²SCAN", "starting_structure": "a calculated one from the Alexandria database"}, "ground_state": {"method": "r²SCAN", "program": "dft", "energy_above_hull_meV_per_atom": 117, "magnetic_order": "none"}, "notes_on_the_results": {"notes": ["On their own k-mesh, these sums have 0.44 states per eV and atom at the Fermi level."]}, "run_times": {"this_property": ["r²SCAN single point with band energies, 7 runs (4 atoms, 432 k-points): from 11 s (bands at 35 k-points) to 42 s (bands at 320 k-points) on 4 vCPUs, summing to 2.9 min.", "BoltzTraP2, band interpolation and Boltzmann transport, 4 runs (4 atoms, 3 bands): from 8 s (35 irreducible k-points) to 11 s (413 irreducible k-points) on 4 vCPUs (AMD EPYC), summing to 37 s.", "Together these used 14 vCPU-minutes."]}}